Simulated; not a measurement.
{"formula": "Hg4Br", "space_group": "C2/m", "property": "Bader charges", "method": {"name": "r²SCAN+rVV10, with Bader's analysis of the density", "program": "our DFT code", "known_error": "In our tests on over 100 crystals, our DFT code's and VASP's mean charges of an element differed by 0.01 e in the median, and by about 0.3 e at most, in perchlorates, where our DFT code's match a calculation with all the electrons."}, "notes": ["A Bader charge is not an oxidation state: in a salt it's usually smaller, and in an alloy it also counts how the atoms share the space.", "Our own script averages the atoms' charges, and gives any maximum of the density on a bond between two like atoms of a non-metal or metalloid to those atoms.", "Electrons between the atoms, as in an electride, count as an atom's unless the density has a maximum there.", "The values leave out spin–orbit coupling."], "structure": {"cell": {"a": 11.887, "b": 5.256, "c": 4.682, "beta": 112.9}, "sites": [["Hg", "4i", 0.2167, 0, 0.8166], ["Hg", "4i", 0.3895, 0, 0.5365], ["Br", "2a", 0, 0, 0]], "relaxed_in": "r²SCAN+rVV10", "starting_structure": "a calculated one from the Alexandria database"}, "values": {"mean_charges_e": {"Hg": 0.13, "Br": -0.53}, "mean_basin_volumes_Å3": {"Hg": 26.0, "Br": 30.7}}, "ground_state": {"method": "r²SCAN+rVV10", "program": "our DFT code", "energy_above_hull_meV_per_atom": 14, "magnetic_order": "none"}, "notes_on_the_results": {"notes": ["The remaining notes are on the crystal's structure and ground state.", "The crystal's relaxation began in space group P2/c with 10 atoms in the primitive cell, and ended within 0.03 Å of the higher symmetry of space group C2/m."]}, "run_times": {"this_property": ["Our DFT code, r²SCAN+rVV10 single point with Bader charges (5 atoms, 675 k-points): 11 s on 16 vCPUs (Intel Xeon)."]}}